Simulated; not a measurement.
{"film": "amorphous Ga–Zn oxide (Ga:Zn = 5:1)", "defect": "an oxygen vacancy", "method": "Plane-wave PAW DFT in VASP 6.6.1, with the potentials In_d, Ga_d_GW, Zn, O and H, at 450 eV, in a periodic amorphous cell of about 72 metal atoms, made self-consistent at the one k-point (¼, ¼, ¼). Each run begins with a rough one in PBEsol, which in a charged cell gives a BRMIX warning, as it starts from neutral atoms. Every run is a single point at a structure that r²SCAN relaxed in our DFT code, in a cell that a learned potential had quenched. A defect's structure is a minimum from a search about one site. It needn't be the lowest there, nor its charge the stable one. The cell has one defect for about 100 O, and a uniform background cancels any charge. Its O are matched to the perfect film's by the least movement, which also names any vacant site, and a distance from the defect is from the nearest of that site and its H. r²SCAN and LAK are meta-GGAs, and HSE06 is a screened hybrid. A shift is a core electron's binding energy, as XPS sees it, less its element's mean in the perfect cell. An initial-state shift has no hole, and is that of the depth of r²SCAN's 1s level, for the metals too. A shift with the hole comes from the cost in total energy of taking an electron from one atom's O 1s, In 3d, Ga 2p or Zn 2p shell and out of the cell, while the valence electrons relax, without spin, and the atoms and the other core electrons are held. That cost less the 1s level's depth is set against its mean over eight O, or two atoms of that metal, drawn at random from the perfect cell, and the difference is added to the initial-state shift. A defect's cell is aligned with the perfect one on the levels of the half of the atoms that lie furthest from the defect. The atoms described are any hydroxyl's O, the nearest metal to any H on metal and, where electrons are trapped, the nearby metal or pair of metals whose spheres gain most s electrons in r²SCAN. Beside an H, those must also match the metals that hold the electrons in our DFT code. If that leaves no O or no metal, the most changed one is added, which is that within 4 Å whose 1s level the defect moves most, up or down. In, Ga and Zn count as bonded to O within 2.65, 2.35 and 2.5 Å, and to H within 2.45, 2.2 and 2.25, and H to O within 1.3.", "film's_making": "The film is modelled by 8 cubic, periodic and stoichiometric cells of 174 atoms, with no surface and no hydrogen of their own. A learned potential cooled each from a melt, at 10 K/ps from 1,900 to 700 K, at no pressure. r²SCAN relaxed the cells to zero pressure, though a cube keeps a shear stress of about 1 GPa, and aged them: it put a vacancy (neutral, and +2) or a proton at each O, or a hydride beside each metal atom, relaxed, undid that and relaxed again, and kept any form that was over 0.04 eV lower with no O–O or metal–metal bond. A wider search can still find lower ones. A sputtered or ALD film isn't made so, and its structure may differ.", "known_errors": "An initial-state shift can have the wrong sign beside a defect: in our first 450 or so defects, r²SCAN's hole added 0.4 to 1.0 eV at a hydroxyl, and took 0.3 to 1.0 eV from a metal with trapped electrons, 0.2 ± 0.1 from a hydride's metal and 0.1 ± 0.2 from an O beside a vacancy. Beside a charged defect that was alone, with no free carriers, the shifts would be roughly 0.2 eV higher for each positive charge and lower for each negative one, which can be 100% of them, and that isn't added. The few drawn atoms leave the zero of the shifts with a hole unsure by about 0.04 eV, or 8% of a shift of 0.5 eV. In five defects' cells, a cutoff of 600 eV or four k-points moved r²SCAN's shifts by at most 0.01 eV, or 2% of their mean size. Between gases, such shifts were within about 5% of those of PySCF with all electrons, though each metal had only two or three gases. No larger cell was tried, and no second code has repeated a film.", "lab_check": "Against hydroxyls' measured O 1s shifts in eight crystalline hydroxides and oxyhydroxides, r²SCAN's were 14% (0.16 eV) off on average, mostly too small, which passes our bar of 25%. LAK's and HSE06's were 12% off. In amorphous InGaZnO₄, ZnGa₂O₄ and ZnAl₂O₄, seven separations of O 1s from a metal's line, less the same in that metal's own oxide, were 92% (0.23 eV) off in r²SCAN, which misses that bar, though the sources themselves scatter by 0.1 to 0.3 eV. The shifts of metal–metal bonds in GaSe and InSe had the right sign and were 33% too small, but are too few for a test. No shift at a vacancy or a hydride was checked.", "series": "XPS shifts: oxygen vacancies in amorphous Ga–Zn oxide (Ga:Zn = 5:1)", "cell": {"name": "cell 7, site 171", "atoms_with_no_defect": "Ga60 Zn12 O102", "side_Å": 12.86, "film's_density_g/cm³": 5.2}, "charge": "0", "metals_about_the_vacant_site_in_the_perfect_film": "Ga2Zn", "atoms_within_4_Å_of_the_defect_or_described_below,_by_their_numbers_in_this_cell,_xyz_in_Å": "the vacant site: 0.00 0.00 0.00; Zn 65: -1.00 -0.31 1.20; Ga 52: 0.13 -1.44 -0.90; Ga 24: 1.33 1.04 -0.25; O 97: 1.26 1.13 -2.13; O 83: 2.72 -0.09 0.26; O 145: -1.69 -2.14 -0.71; O 111: -2.57 0.83 1.09; O 148: 0.03 -1.20 -2.76; O 95: 1.02 -2.98 -0.41; O 142: -1.22 -2.09 2.08; O 116: 1.66 2.70 0.47; Ga 5: -0.37 0.76 -3.10; O 158: -2.23 0.22 -2.45; O 96: -1.13 0.34 3.24; O 112: -0.44 2.52 2.43; Ga 34: -3.00 -1.23 -1.68; Zn 62: 2.97 -0.44 2.22; Ga 44: -1.73 -3.29 0.78; O 88: 2.11 -2.20 2.32; Ga 35: 0.39 1.33 3.63; Ga 12: -2.22 2.04 2.56", "atoms": [{"line": "O 1s of atom 96", "is": "the most changed O within 4 Å", "neighbours_(and_how_many_O_each_metal_has)": "Ga at 1.86 Å (4 O), Ga at 1.90 Å (5 O), Ga at 2.13 Å (5 O), Zn at 2.15 Å (3 O)", "from_the_defect_Å": 3.45, "in_the_perfect_film": "Ga at 1.90 Å (6 O), Ga at 1.92 Å (5 O), Zn at 2.09 Å (4 O), Ga at 2.13 Å (6 O)", "moved_from_there_Å": 0.26, "initial-state_shift_in_r²SCAN_eV": -0.08, "of_which_the_change_from_the_perfect_film_eV": 0.26, "shift_with_the_hole_eV": {"r²SCAN": -0.27, "LAK": -0.29, "HSE06": -0.28}}, {"line": "Ga 2p of atom 52", "is": "a metal with a share of the trapped electrons", "neighbours": "O at 1.85, 1.87 and 1.96 Å; nearest metal Zn at 2.64 Å", "from_the_defect_Å": 1.7, "in_the_perfect_film": "O at 1.82, 1.85, 1.86 and 1.92 Å; nearest metal Ga at 3.11 Å", "moved_from_there_Å": 0.15, "s_electrons_gained_in_r²SCAN": 0.07, "initial-state_shift_in_r²SCAN_eV": 0.58, "of_which_the_change_from_the_perfect_film_eV": 0.35, "shift_with_the_hole_eV": {"r²SCAN": 0.06, "LAK": 0.04, "HSE06": 0.06}}, {"line": "Ga 2p of atom 24", "is": "a metal with a share of the trapped electrons", "neighbours": "O at 1.84, 1.86 and 1.89 Å; nearest metal Ga at 2.83 Å", "from_the_defect_Å": 1.71, "in_the_perfect_film": "O at 1.84, 1.86, 1.88 and 1.89 Å; nearest metal Ga at 3.12 Å", "moved_from_there_Å": 0.18, "s_electrons_gained_in_r²SCAN": 0.04, "initial-state_shift_in_r²SCAN_eV": 0.43, "of_which_the_change_from_the_perfect_film_eV": 0.37, "shift_with_the_hole_eV": {"r²SCAN": -0.03, "LAK": -0.08, "HSE06": 0.02}}], "other_atoms_within_4_Å": {"columns": "the atom (and its neighbours), its distance from the defect in Å, its initial-state shift in r²SCAN, and the change in that from the perfect film, in eV", "rows": ["Zn 65 (3 O, was 4 O) 1.59 1.01 1.00", "O 97 (Ga3) 2.72 0.28 0.09", "O 83 (Ga2Zn) 2.73 -0.04 0.09", "O 145 (Ga3) 2.81 0.71 0.05", "O 111 (Ga2Zn, was Ga3Zn) 2.91 -0.29 -0.24", "O 148 (Ga3) 3.01 0.17 -0.03", "O 95 (Ga2Zn) 3.18 0.01 -0.03", "O 142 (Ga2Zn) 3.20 -0.13 0.19", "O 116 (Ga2Zn) 3.20 -0.30 -0.24", "Ga 5 (5 O) 3.21 0.26 -0.03", "O 158 (Ga3) 3.32 0.33 0.04", "O 112 (Ga3) 3.53 -0.21 0.13", "Ga 34 (4 O) 3.65 0.51 0.00", "Zn 62 (4 O) 3.74 -0.17 0.07", "Ga 44 (4 O) 3.79 0.26 0.03", "O 88 (Ga2Zn) 3.83 0.19 0.01", "Ga 35 (4 O, was 5 O) 3.89 0.12 0.06", "Ga 12 (5 O, was 6 O) 3.96 -0.33 -0.03"]}, "initial-state_shifts_in_r²SCAN_of_the_cell's_101_O": {"mean_change_from_the_perfect_film_of_the_12_within_4_Å_eV": 0.03, "greatest_eV": {"here": 0.88, "at_the_same_sites_in_the_perfect_film": 0.88}, "number_over_+0.8_eV": {"here": 2, "at_the_same_sites_in_the_perfect_film": 3}}, "mean_seconds_for_one_hole_on_16_vCPUs,_with_the_last_two_starting_from_r²SCAN's_orbitals": {"the start in PBEsol": 303, "r²SCAN": 336, "LAK": 374, "HSE06": 3081}, "run_times": ["r²SCAN ground state, with core levels and field gradients, in VASP, 2 runs (173 to 174 atoms): 588 to 826 s each on 16 vCPUs (AMD EPYC).", "single points with a core hole in r²SCAN, then LAK, then HSE06, in VASP, 3 runs (173 atoms): 4,016 to 4,185 s each on 16 vCPUs (Intel Xeon).", "LAK ground state, with core levels and field gradients, in VASP (173 atoms): 695 s on 16 vCPUs (Intel Xeon).", "HSE06 ground state, with core levels and field gradients, in VASP (173 atoms): 3,752 s on 16 vCPUs (AMD EPYC)."]}